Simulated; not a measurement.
{"formula": "GdBe13", "space_group": "Fm-3c", "property": "electric field gradients and quadrupole couplings", "method": {"name": "r²SCAN", "program": "dft", "known_error": "In our tests on 74 crystals, none a known magnet or with a U, 83 quadrupole couplings lay typically 10% from the measured ones, but small ones can be far off, and in four salts with nearly degenerate d orbitals Fe's Mössbauer splittings were mostly 1.6 to 3 times too large."}, "notes": ["The gradients are for atoms at rest. Vzz is the tensor's principal value of largest size. A coupling is the size of eQVzz/h, for the isotope's tabulated quadrupole moment Q (Stone, IAEA, INDC(NDS)-0833, 2021). A site's number counts its element's sites in the structure's order.", "Spin–orbit coupling is left out, which can move the gradients at and beside Gd. In our tests it moved some heavy elements' by next to nothing, and Bi's in Bi₂Se₃ by over half.", "The gradients are those of the magnetic state, whose order, uneven filling of the orbitals or slight distortion can give a site a gradient or an asymmetry that the structure's symmetry forbids. Where it makes a site's atoms differ, the largest is given. An NQR line leaves out the hyperfine field of that order, which would split it.", "The remaining notes are on the crystal's structure and ground state.", "r²SCAN can choose the wrong magnetic order in a metal."], "caution": "Some of these results are doubtful; see the notes after them.", "structure": {"cell": {"a": 10.217}, "sites": [["Gd", "8a", 0.25, 0.25, 0.25], ["Be", "8b", 0, 0, 0], ["Be", "96i", 0, 0.1136, 0.1763]], "relaxed_in": "r²SCAN", "starting_structure": "a calculated one from the Materials Project"}, "values": {"sites": {"Gd": {"Vzz_1e21_V_per_m2": null}, "Be1": {"Vzz_1e21_V_per_m2": 0.0}, "Be2": {"Vzz_1e21_V_per_m2": 0.14, "asymmetry": 0.49, "Vzz_axis": "towards a neighbouring Be", "isotope": "9Be", "quadrupole_coupling_size_MHz": 0.18, "highest_NQR_line_MHz": 0.094}}}, "ground_state": {"method": "r²SCAN", "program": "dft", "energy_above_hull_meV_per_atom": 0, "magnetic_order": "antiferromagnetic"}, "notes_on_the_results": {"notes": ["In 10²¹ V/m², Vzz comes out as −0.02 (asymmetry 0.00) at Gd. That isn't given as a value, since it changes much with the k-points."]}, "run_times": {"this_property": ["r²SCAN single point with electric field gradients, 2 runs (56 atoms, spin-polarised): 36 s (96 k-points) and 47 s (245 k-points) on 16 vCPUs (AMD EPYC)."]}}